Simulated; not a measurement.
{"formula": "SrCuGa2Al", "space_group": "I-4m2", "property": "orbital make-up of the electronic states", "method": {"name": "r²SCAN, with Löwdin's projections of the states", "program": "our DFT code", "known_error": "In our tests on 61 crystals, our DFT code and VASP agreed within 0.05 eV on a centre and 1 point on a share nine times in ten, but another choice of orbitals often changes a share by 10 to 60% of itself, and typically moves a centre by 0.1 eV, or by 0.3 for an early metal's d and 0.7 for a metal's p."}, "notes": ["Our DFT code projects the states on free atoms' orbitals, made orthogonal by Löwdin's method, and our own script averages over energy, so counts and shares are approximate.", "A shell's centre is the mean energy of the middle 80% of its filled states, over all its element's atoms, and its marks are the means around their 10% and 90% points. Its count includes its share of the bonds, so a formally empty shell has one too.", "Energies are from the Fermi level, and states are counted down to −12 eV, or −17 for Ga 4s, Ga 4p and Al 3p. A shell may have gaps between its marks, so its centre is a mean and needn't be a level. Weight in a distant band can pull a mark far out, and the centre too.", "Densities of states are of both spins, and are converged to about 5%, except beside narrow peaks and in dips. Those at the Fermi level are averaged over about 0.1 eV, so beside a steep edge they take in its tail.", "The rest of the states lies in shells that aren't named, such as most elements' outer s, or in no orbital, as between the atoms. Most metals' empty p shells aren't projected on, so their neighbours' counts and shares take in part of that weight.", "The empty d shell of Sr is projected on for the shares, and not for the counts.", "The d shell of Sr is wide enough to take in part of the neighbours' states, so its weight at the Fermi level can be too high."], "values": {"filled_shells": {"Cu 3d": {"electrons_per_atom": 9.7, "centre_eV": -2.97, "lower_mark_eV": -3.5, "upper_mark_eV": -2.1}, "Ga 4s": {"electrons_per_atom": 1.2, "centre_eV": -6.58, "lower_mark_eV": -8.8, "upper_mark_eV": -2.2}, "Ga 4p": {"electrons_per_atom": 2.7, "centre_eV": -2.45, "lower_mark_eV": -6.1, "upper_mark_eV": -0.4}, "Al 3p": {"electrons_per_atom": 2.3, "centre_eV": -3.36, "lower_mark_eV": -7.6, "upper_mark_eV": -0.7}}, "states_at_the_fermi_level_per_eV_per_atom": 0.32, "mean_states_per_eV_per_atom_in_ranges_from_the_fermi_level": {"−1.5 to 0 eV": 0.46, "−0.3 to 0 eV": 0.38, "0 to 0.3 eV": 0.3, "0 to 1.5 eV": 0.23}, "shares_at_the_fermi_level_percent": {"Ga 4p": 50, "Sr 4d": 20, "Al 3p": 12, "Cu 3d": 7, "Ga 4s": 3, "the rest": 7}, "states_at_the_fermi_level_per_eV_per_atom_of_its_element": {"Sr 4d": 0.33, "Cu 3d": 0.11, "Ga 4s": 0.027, "Ga 4p": 0.4, "Al 3p": 0.19}}, "structure": {"cell": {"a": 4.255, "c": 10.892}, "sites": [["Sr", "2a", 0, 0, 0], ["Cu", "2c", 0, 0.5, 0.25], ["Ga", "4e", 0, 0, 0.3807], ["Al", "2d", 0, 0.5, 0.75]], "relaxed_in": "r²SCAN", "starting_structure": "a calculated one from the Alexandria database"}, "ground_state": {"method": "r²SCAN", "program": "our DFT code", "energy_above_hull_meV_per_atom": 75, "magnetic_order": "none"}, "notes_on_the_results": {"notes": ["Within 1.5 eV of the Fermi level the density of states, per eV and atom and averaged over about 0.1 eV, is highest (0.62) at −0.80 eV. Within 1.5 eV of the Fermi level it is lowest (0.15) at +1.15 eV."]}, "run_times": {"this_property": ["Our DFT code, r²SCAN single point with density of states, 2 runs (5 atoms, 9×9×9 k-mesh, 17×17×17 k-mesh for the density of states): 60 to 61 s each on 4 vCPUs (AMD EPYC).", "Of these, the runs added for the analysis of the shells (methods run: r²SCAN) used 4.0 vCPU-minutes.", "Of these, the runs added for the analysis of the Fermi level (methods run: r²SCAN) used 4.1 vCPU-minutes.", "A calculation may also rest on runs that weren't added for it."]}}